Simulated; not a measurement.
{"material": "CaAg on GaN(0001)", "family": "contacts to nitride semiconductors", "design": {"semiconductor": "GaN", "face": "(0001)", "contact": "CaAg"}, "name": "CaAg on GaN(0001)", "semiconductor": "GaN", "semiconductor_face": "(0001)", "contact": "CaAg", "contact_structure": "relaxed from COD 1509163", "contact_space_group": "Cmcm", "spin": "none, so any magnetic order is left out", "terminating_element": null, "segregated_element": null, "method": "Periodic cells of alternating semiconductor and contact, each with two interfaces and its own orientation of the contact, which takes the strain. The learned potential PET-MAD chose each cell's endings and arrangement. Our DFT code then relaxed all but the semiconductor's middle in r²SCAN (PAW, 480 eV). A barrier joins r²SCAN's Fermi level to the bulk's HSE06 band edges through the electrostatic potential in that middle, with spin–orbit coupling in the valence edge. It is the named face's, and the interface energy is the mean of that face's and the opposite one's. The interface energy is against the bulk semiconductor and the strained contact, whose strain energy is the learned potential's, at the chemical potentials given, which are in the middle of any range that is left free, and against the pure element for any added atoms. That with no reservoir has each cell at the potentials that favour it least, of those that the two crystals allow. A relaxation has settled once its forces are under 0.12 eV/Å and the next step promises under 0.03 eV, or once they are under 0.35 eV/Å and two steps have gained under 0.03 eV.", "check_against_measurements": {"summary": "This method failed its comparison with measurements on such contacts. Against published electron barriers of 13 contacts on GaN and AlN, it was 1.16 eV off (root mean square), though studies of n-type and p-type layers differ by more than that among themselves. Within one study, the difference between two contacts was 1.00 eV off, which is worse than the 0.42 eV of predicting none. AlGaN₂, BN, most compounds and interface energies are unchecked. That comparison came before the search was made to favour stoichiometric faces, and a rerun of most of its cases was still worse than predicting none. The calculated gaps of GaN and AlN are 3.15 and 5.61 eV, against a measured 3.43 (Liu et al., MRS Proceedings) and 6.02 (Physical Review B 82, 075208, 2010). So these values are this method's, and aren't known to be a real contact's.", "properties": {}}, "notes": ["on this polar face the barrier is rough, as the potential's slope in the semiconductor's middle is followed in a straight line to the face", "every interface is clean and at 0 K; the search lets the outer 3 to 4 Å of each crystal mix, which for a reactive metal can take up most or all of the contact, as that may be only 11 Å thick", "the search is short and can miss the lowest arrangement, and the barriers have no image lowering or band bending", "the k-mesh is shifted to leave out the zone's centre, so states at a band's very edge aren't sampled; a negative barrier means that the Fermi level lies in the band, and its size is rough", "VASP supplied the band edges' small steps from the k-mesh to the true extrema, and the spin–orbit shift", "in choosing the cells, any more or less N than a stoichiometric face has was priced at whichever end of the semiconductor's range of chemical potentials favours it least", "the search could add or remove outer atoms, so the element that meets the contact needn't be the one that usually ends this face"], "electron_barrier_eV": 0.98, "hole_barrier_eV": 2.18, "hse06_band_gap_eV": 3.15, "interface_energy_J_per_m2": 1.09, "interface_energy_with_no_reservoir_J_per_m2": 1.21, "values_are": "means over the cells", "cells_without_a_result": 0, "barrier_standard_error_eV": 0.19, "barrier_standard_error_is": "from the 0.27 eV by which such a contact's cells usually scatter", "chemical_potentials_against_the_elements_eV": {"Ga": -0.65, "N": -0.65, "Ca": -0.31, "Ag": -0.31}, "cells": [{"contact_face": "(001)", "contact_strains_percent": [3.5, -2.2], "area_angstrom2": 70.4, "formula": "Ag16Ca19Ga72N72", "electron_barrier_eV": 1.03, "hole_barrier_eV": 2.12, "interface_energy_J_per_m2": 0.83, "rough_electron_barrier_at_the_opposite_face_eV": 0.92, "k_mesh": [4, 4, 1], "largest_force_eV_per_angstrom": 0.076, "relaxation_settled": true, "thickest_mixed_layer_angstrom": 0.0, "contact_atoms": 35, "contact_atoms_over_3.6_angstrom_from_the_semiconductors": 24, "structure_from_the_learned_potential": {"lattice_angstrom": [[-1.594, 8.284, 0.0], [-7.971, -2.761, 0.0], [-3.863, -1.613, 37.649]], "species": ["Ca", "Ag", "Ca", "Ag", "Ag", "Ag", "Ca", "Ca", "Ca", "Ca", "Ca", "N", "N", "N", "N", "N", "N", "N", "N", "Ga", "Ga", "Ga", "Ga", "Ga", "Ga", "Ga", "Ga", "N", "N", "N", "N", "N", "N", "N", "N", "Ga", "Ga", "Ga", "Ga", "Ga", "Ga", "Ga", "Ga", "N", "N", "N", "N", "N", "N", "N", "N", "Ga", "Ga", "Ga", "Ga", "Ga", "Ga", "Ga", "Ga", "N", "N", "N", "N", "N", "N", "N", "N", "Ga", "Ga", "Ga", "Ga", "Ga", "Ga", "Ga", "Ga", "N", "N", "N", "N", "N", "N", "N", "N", "Ga", "Ga", "Ga", "Ga", "Ga", "Ga", "Ga", "Ga", "N", "N", "N", "N", "N", "N", "N", "N", "Ga", "Ga", "Ga", "Ga", "Ga", "Ga", "Ga", "Ga", "N", "N", "N", "N", "N", "N", "N", "N", "Ga", "Ga", "Ga", "Ga", "Ga", "Ga", "Ga", "Ga", "Ga", "Ga", "N", "N", "N", "N", "Ga", "Ga", "N", "N", "N", "N", "Ga", "Ga", "Ga", "Ga", "Ga", "Ga", "Ga", "N", "N", "N", "N", "Ga", "N", "N", "N", "N", "Ga", "Ga", "Ga", "Ga", "Ca", "Ca", "Ca", "Ag", "Ag", "Ag", "Ag", "Ca", "Ag", "Ca", "Ag", "Ca", "Ca", "Ca", "Ca", "Ag", "Ag", "Ag", "Ca", "Ca", "Ca", "Ag", "Ag", "Ag"], "cartesian_positions_angstrom": [[-4.293, -0.66, -15.354], [-2.243, 3.013, -15.262], [-7.989, 4.09, -15.207], [-5.235, 2.466, -14.958], [-3.097, 6.196, -14.927], [-7.516, -1.045, -14.864], [-1.557, 0.484, -12.596], [-4.442, 4.691, -12.6], [-8.328, 1.184, -12.512], [-4.813, 1.126, -12.273], [-6.236, -1.98, -12.259], [-6.348, 0.007, -10.857], [-3.163, 0.064, -10.825], [-7.962, -2.746, -10.811], [-1.553, 2.761, -10.823], [-8.01, 2.699, -10.731], [-6.352, 5.495, -10.738], [-4.78, 2.8, -10.728], [-3.263, 5.487, -10.7], [-7.984, 4.511, -10.077], [-3.181, 7.316, -10.084], [-7.965, -0.902, -10.054], [-3.131, 1.915, -10.05], [-4.688, -0.931, -10.05], [-1.666, 4.615, -10.043], [-6.408, 1.882, -10.026], [-4.819, 4.594, -9.907], [-7.958, -0.914, -8.124], [-3.186, 7.366, -8.131], [-7.975, 4.594, -8.124], [-4.768, -0.915, -8.123], [-3.173, 1.851, -8.112], [-6.371, 1.839, -8.098], [-1.605, 4.598, -8.096], [-4.795, 4.599, -8.013], [-1.592, 8.283, -7.479], [-3.172, 0.008, -7.467], [-6.366, -0.0, -7.465], [-7.978, 2.758, -7.46], [-1.582, 2.766, -7.452], [-6.401, 5.528, -7.444], [-3.184, 5.534, -7.44], [-4.774, 2.745, -7.434], [-6.373, -0.002, -5.52], [-7.97, 2.761, -5.513], [-3.186, 0.001, -5.52], [-4.779, 2.755, -5.497], [-6.385, 5.527, -5.504], [-0.0, 0.001, -5.527], [-1.589, 2.76, -5.51], [-3.185, 5.528, -5.5], [-7.966, -0.923, -4.869], [-1.592, 4.602, -4.865], [-4.78, -0.916, -4.866], [-6.378, 1.839, -4.866], [-7.976, 4.602, -4.866], [-3.185, 7.368, -4.866], [-3.182, 1.839, -4.863], [-4.784, 4.604, -4.868], [-7.971, -0.92, -2.917], [-1.594, 4.602, -2.917], [-4.783, -0.92, -2.917], [-6.377, 1.841, -2.917], [-7.971, 4.602, -2.917], [-3.188, 7.363, -2.917], [-3.188, 1.841, -2.917], [-4.783, 4.602, -2.917], [-6.377, 0.0, -2.277], [-7.971, 2.761, -2.277], [-3.188, 0.0, -2.277], [-4.783, 2.761, -2.277], [-6.377, 5.522, -2.277], [0.0, 0.0, -2.277], [-1.594, 2.761, -2.277], [-3.188, 5.522, -2.277], [-6.377, 0.0, -0.32], [-7.971, 2.761, -0.32], [-3.188, 0.0, -0.32], [-4.783, 2.761, -0.32], [-6.377, 5.522, -0.32], [0.0, 0.0, -0.32], [-1.594, 2.761, -0.32], [-3.188, 5.522, -0.32], [-7.971, -0.92, 0.32], [-1.594, 4.602, 0.32], [-4.783, -0.92, 0.32], [-6.377, 1.841, 0.32], [-7.971, 4.602, 0.32], [-3.188, 7.363, 0.32], [-3.188, 1.841, 0.32], [-4.783, 4.602, 0.32], [-7.971, -0.92, 2.277], [-1.594, 4.602, 2.277], [-4.783, -0.92, 2.277], [-6.377, 1.841, 2.277], [-7.971, 4.602, 2.277], [-3.188, 7.363, 2.277], [-3.188, 1.841, 2.277], [-4.783, 4.602, 2.277], [-6.377, 0.0, 2.917], [-7.971, 2.761, 2.917], [-3.188, 0.0, 2.917], [-4.783, 2.761, 2.917], [-6.377, 5.522, 2.917], [0.0, 0.0, 2.917], [-1.594, 2.761, 2.917], [-3.188, 5.522, 2.917], [-6.316, 0.01, 4.814], [-8.0, 2.763, 4.971], [-3.222, -0.004, 4.917], [-4.767, 2.747, 4.858], [-6.399, 5.497, 4.91], [-0.012, 0.022, 4.922], [-1.611, 2.751, 4.906], [-3.166, 5.539, 4.865], [-7.936, -0.848, 5.579], [-1.634, 4.563, 5.582], [-4.79, -0.963, 5.574], [-6.379, 1.844, 5.22], [-7.995, 4.628, 5.597], [-3.225, 7.381, 5.494], [-3.188, 1.826, 5.573], [-4.782, 4.591, 5.591], [-6.866, -0.084, 7.684], [-5.059, 2.945, 7.822], [-5.029, -0.929, 7.571], [-3.42, 1.878, 7.571], [-1.834, 4.575, 7.596], [-8.181, 4.644, 7.627], [-0.273, 0.026, 8.015], [-3.635, 5.397, 7.716], [-6.618, 1.823, 8.275], [-8.262, -0.998, 8.737], [-5.032, 4.615, 8.79], [-3.447, 7.361, 7.556], [-8.347, 2.834, 8.368], [-3.497, 0.043, 8.28], [-1.97, 2.815, 8.488], [-6.713, 5.64, 8.518], [-6.665, 1.854, 10.33], [-8.28, -0.852, 10.65], [-5.128, 4.609, 10.686], [-8.405, 2.87, 10.355], [-3.551, 0.071, 10.236], [-2.074, 2.886, 10.483], [-6.845, 5.676, 10.512], [-3.657, 7.478, 11.134], [-0.41, 0.093, 11.311], [-3.613, 5.604, 11.359], [-5.243, 2.776, 11.278], [-6.767, 0.164, 11.265], [-1.894, 4.665, 11.266], [-8.286, 4.608, 11.29], [-3.53, 1.826, 11.262], [-5.068, -0.82, 11.28], [-6.172, 1.575, 13.21], [-8.262, -2.089, 13.578], [-4.033, 5.225, 13.614], [-3.475, 0.023, 13.457], [-7.247, 4.529, 13.691], [-1.291, 3.797, 13.676], [-3.601, 7.471, 15.761], [-2.977, 2.165, 15.826], [-5.72, 3.73, 15.845], [-5.078, -1.478, 15.84], [-7.792, 0.117, 15.828], [-8.811, 3.108, 15.955], [-8.208, -2.14, 18.108], [-6.073, 1.532, 18.105], [-3.979, 5.193, 18.126], [-7.068, 4.593, 18.198], [-3.367, -0.032, 18.106], [-1.26, 3.617, 18.154], [-2.995, 2.143, 20.472], [-8.672, 3.023, 20.466], [-5.031, -1.405, 20.508], [-5.641, 3.681, 20.455], [-3.544, 7.407, 20.351], [-7.737, 0.069, 20.382]]}, "structure_relaxed_in_r2scan": {"lattice_angstrom": [[-1.594, 8.284, 0.0], [-7.971, -2.761, 0.0], [-3.766, -1.679, 37.336]], "species": ["Ca", "Ag", "Ca", "Ag", "Ag", "Ag", "Ca", "Ca", "Ca", "Ca", "Ca", "N", "N", "N", "N", "N", "N", "N", "N", "Ga", "Ga", "Ga", "Ga", "Ga", "Ga", "Ga", "Ga", "N", "N", "N", "N", "N", "N", "N", "N", "Ga", "Ga", "Ga", "Ga", "Ga", "Ga", "Ga", "Ga", "N", "N", "N", "N", "N", "N", "N", "N", "Ga", "Ga", "Ga", "Ga", "Ga", "Ga", "Ga", "Ga", "N", "N", "N", "N", "N", "N", "N", "N", "Ga", "Ga", "Ga", "Ga", "Ga", "Ga", "Ga", "Ga", "N", "N", "N", "N", "N", "N", "N", "N", "Ga", "Ga", "Ga", "Ga", "Ga", "Ga", "Ga", "Ga", "N", "N", "N", "N", "N", "N", "N", "N", "Ga", "Ga", "Ga", "Ga", "Ga", "Ga", "Ga", "Ga", "N", "N", "N", "N", "N", "N", "N", "N", "Ga", "Ga", "Ga", "Ga", "Ga", "Ga", "Ga", "Ga", "Ga", "Ga", "N", "N", "N", "N", "Ga", "Ga", "N", "N", "N", "N", "Ga", "Ga", "Ga", "Ga", "Ga", "Ga", "Ga", "N", "N", "N", "N", "Ga", "N", "N", "N", "N", "Ga", "Ga", "Ga", "Ga", "Ca", "Ca", "Ca", "Ag", "Ag", "Ag", "Ag", "Ca", "Ag", "Ca", "Ag", "Ca", "Ca", "Ca", "Ca", "Ag", "Ag", "Ag", "Ca", "Ca", "Ca", "Ag", "Ag", "Ag"], "cartesian_positions_angstrom": [[-4.265, -0.655, -15.382], [-2.246, 3.08, -15.26], [-7.928, 4.083, -15.257], [-5.147, 2.503, -14.993], [-3.026, 6.11, -14.931], [-7.545, -1.032, -14.911], [-1.562, 0.41, -12.642], [-4.447, 4.698, -12.616], [-8.407, 1.221, -12.558], [-4.824, 1.119, -12.295], [-6.239, -1.985, -12.294], [-6.339, -0.0, -10.832], [-3.162, 0.062, -10.813], [-7.964, -2.749, -10.807], [-1.554, 2.774, -10.8], [-8.012, 2.695, -10.723], [-6.362, 5.496, -10.723], [-4.782, 2.793, -10.719], [-3.264, 5.485, -10.689], [-7.986, 4.511, -10.09], [-3.184, 7.316, -10.088], [-7.968, -0.903, -10.072], [-3.131, 1.909, -10.063], [-4.696, -0.933, -10.058], [-1.665, 4.616, -10.039], [-6.41, 1.875, -10.036], [-4.822, 4.589, -9.92], [-7.959, -0.917, -8.116], [-3.187, 7.364, -8.12], [-7.977, 4.592, -8.117], [-4.768, -0.917, -8.111], [-3.175, 1.849, -8.103], [-6.373, 1.836, -8.088], [-1.606, 4.597, -8.078], [-4.796, 4.596, -8.01], [-1.593, 8.282, -7.485], [-3.174, 0.007, -7.472], [-6.368, -0.004, -7.471], [-7.977, 2.757, -7.464], [-1.583, 2.762, -7.457], [-6.402, 5.525, -7.453], [-3.187, 5.531, -7.446], [-4.776, 2.743, -7.441], [-6.374, -0.002, -5.514], [-7.97, 2.761, -5.508], [-3.186, 0.0, -5.515], [-4.78, 2.754, -5.494], [-6.385, 5.526, -5.502], [-0.0, 0.0, -5.521], [-1.589, 2.759, -5.504], [-3.187, 5.527, -5.496], [-7.967, -0.924, -4.872], [-1.592, 4.602, -4.87], [-4.781, -0.918, -4.87], [-6.378, 1.838, -4.87], [-7.976, 4.602, -4.871], [-3.186, 7.367, -4.87], [-3.183, 1.838, -4.867], [-4.785, 4.603, -4.873], [-7.971, -0.92, -2.917], [-1.594, 4.602, -2.917], [-4.783, -0.92, -2.917], [-6.377, 1.841, -2.917], [-7.971, 4.602, -2.917], [-3.188, 7.363, -2.917], [-3.188, 1.841, -2.917], [-4.783, 4.602, -2.917], [-6.377, 0.0, -2.277], [-7.971, 2.761, -2.277], [-3.188, 0.0, -2.277], [-4.783, 2.761, -2.277], [-6.377, 5.522, -2.277], [0.0, 0.0, -2.277], [-1.594, 2.761, -2.277], [-3.188, 5.522, -2.277], [-6.377, 0.0, -0.32], [-7.971, 2.761, -0.32], [-3.188, 0.0, -0.32], [-4.783, 2.761, -0.32], [-6.377, 5.522, -0.32], [0.0, 0.0, -0.32], [-1.594, 2.761, -0.32], [-3.188, 5.522, -0.32], [-7.971, -0.92, 0.32], [-1.594, 4.602, 0.32], [-4.783, -0.92, 0.32], [-6.377, 1.841, 0.32], [-7.971, 4.602, 0.32], [-3.188, 7.363, 0.32], [-3.188, 1.841, 0.32], [-4.783, 4.602, 0.32], [-7.971, -0.92, 2.277], [-1.594, 4.602, 2.277], [-4.783, -0.92, 2.277], [-6.377, 1.841, 2.277], [-7.971, 4.602, 2.277], [-3.188, 7.363, 2.277], [-3.188, 1.841, 2.277], [-4.783, 4.602, 2.277], [-6.377, 0.0, 2.917], [-7.971, 2.761, 2.917], [-3.188, 0.0, 2.917], [-4.783, 2.761, 2.917], [-6.377, 5.522, 2.917], [0.0, 0.0, 2.917], [-1.594, 2.761, 2.917], [-3.188, 5.522, 2.917], [-6.408, 0.011, 4.876], [-8.003, 2.772, 4.883], [-3.202, -0.001, 4.866], [-4.815, 2.769, 4.875], [-6.405, 5.526, 4.866], [-0.033, 0.008, 4.867], [-1.617, 2.77, 4.866], [-3.219, 5.535, 4.866], [-8.005, -0.921, 5.519], [-1.64, 4.61, 5.513], [-4.805, -0.913, 5.492], [-6.411, 1.851, 5.522], [-8.01, 4.625, 5.514], [-3.207, 7.365, 5.542], [-3.212, 1.842, 5.492], [-4.808, 4.619, 5.515], [-6.412, -0.047, 8.069], [-4.773, 2.79, 8.06], [-4.818, -0.912, 7.427], [-3.223, 1.843, 7.425], [-1.682, 4.614, 7.464], [-8.042, 4.647, 7.466], [-0.064, 0.024, 8.207], [-3.256, 5.537, 8.202], [-6.437, 1.858, 7.512], [-8.028, -0.921, 7.475], [-4.826, 4.628, 7.468], [-3.22, 7.365, 7.503], [-8.093, 2.814, 8.045], [-3.235, 0.011, 8.104], [-1.654, 2.77, 8.112], [-6.429, 5.547, 8.106], [-6.469, 1.878, 10.139], [-8.057, -0.772, 10.844], [-4.979, 4.561, 10.833], [-8.094, 2.809, 10.02], [-3.249, 0.014, 10.011], [-1.697, 2.775, 10.028], [-6.459, 5.578, 10.021], [-3.311, 7.392, 10.873], [-0.068, 0.05, 10.201], [-3.288, 5.513, 10.186], [-4.816, 2.758, 10.03], [-6.415, 0.003, 10.049], [-1.662, 4.58, 10.807], [-7.999, 4.638, 10.781], [-3.228, 1.806, 10.833], [-4.79, -0.903, 10.841], [-5.897, 1.416, 13.196], [-8.021, -2.43, 13.273], [-3.585, 5.26, 13.297], [-3.207, -0.097, 13.014], [-6.652, 4.491, 13.041], [-0.963, 3.378, 13.048], [-3.412, 7.397, 15.495], [-2.791, 2.095, 15.35], [-5.494, 3.712, 15.473], [-4.898, -1.581, 15.362], [-7.664, -0.059, 15.463], [-8.545, 2.981, 15.444], [-8.025, -2.246, 17.807], [-5.906, 1.449, 17.733], [-3.776, 5.13, 17.811], [-6.861, 4.509, 17.809], [-3.235, -0.091, 17.738], [-1.076, 3.526, 17.762], [-2.829, 2.105, 20.128], [-8.532, 2.966, 20.092], [-4.904, -1.521, 20.17], [-5.506, 3.608, 20.113], [-3.449, 7.366, 20.013], [-7.599, 0.014, 20.043]]}}, {"contact_face": "(111)", "contact_strains_percent": [3.5, -5.9], "area_angstrom2": 70.4, "formula": "Ag17Ca21Ga73N73", "electron_barrier_eV": 0.92, "hole_barrier_eV": 2.23, "interface_energy_J_per_m2": 1.34, "rough_electron_barrier_at_the_opposite_face_eV": 0.91, "depth_of_the_deepest_atom_whose_bonding_differs_from_the_bulks_angstrom": 5.5, "k_mesh": [4, 2, 1], "largest_force_eV_per_angstrom": 0.114, "relaxation_settled": true, "thickest_mixed_layer_angstrom": 0.8, "contact_atoms": 38, "contact_atoms_over_3.6_angstrom_from_the_semiconductors": 21, "structure_from_the_learned_potential": {"lattice_angstrom": [[-6.377, 0.0, 0.0], [3.188, -11.045, 0.0], [-2.346, -1.127, 38.462]], "species": ["Ca", "Ca", "Ag", "Ag", "Ag", "Ag", "Ca", "Ca", "Ca", "Ca", "Ca", "N", "N", "N", "N", "N", "N", "N", "N", "Ga", "Ga", "Ga", "Ga", "Ga", "Ga", "Ga", "Ga", "N", "N", "N", "N", "N", "N", "N", "N", "Ga", "Ga", "Ga", "Ga", "Ga", "Ga", "Ga", "Ga", "N", "N", "N", "N", "N", "N", "N", "N", "Ga", "Ga", "Ga", "Ga", "Ga", "Ga", "Ga", "Ga", "N", "N", "N", "N", "N", "N", "N", "N", "Ga", "Ga", "Ga", "Ga", "Ga", "Ga", "Ga", "Ga", "N", "N", "N", "N", "N", "N", "N", "N", "Ga", "Ga", "Ga", "Ga", "Ga", "Ga", "Ga", "Ga", "N", "N", "N", "N", "N", "N", "N", "N", "Ga", "Ga", "Ga", "Ga", "Ga", "Ga", "Ga", "Ga", "N", "N", "N", "N", "N", "N", "N", "N", "Ga", "Ga", "Ga", "Ga", "Ga", "Ga", "Ga", "Ga", "Ga", "Ga", "Ga", "N", "Ga", "N", "N", "N", "N", "N", "N", "N", "Ga", "Ga", "Ga", "Ga", "Ga", "Ga", "Ga", "Ga", "N", "N", "N", "N", "N", "N", "N", "N", "Ga", "Ga", "Ga", "Ga", "Ca", "Ca", "Ca", "Ca", "N", "Ag", "Ga", "Ag", "Ag", "Ca", "Ag", "Ag", "Ca", "Ca", "Ag", "Ag", "Ca", "Ag", "Ag", "Ca", "Ca", "Ca", "Ca", "Ag", "Ag", "Ag", "Ag", "Ca", "Ca"], "cartesian_positions_angstrom": [[-1.542, -2.202, -15.869], [0.04, -7.854, -15.48], [-4.581, -3.015, -14.996], [-3.123, -8.486, -15.047], [-1.85, -4.253, -13.87], [-1.413, -9.931, -13.316], [-2.02, -6.959, -12.505], [1.671, -9.757, -12.488], [-4.932, -4.985, -12.487], [-3.2, -1.798, -12.392], [0.006, -1.819, -12.387], [-4.789, -2.776, -10.898], [3.157, -11.045, -10.801], [0.035, -11.038, -10.797], [-1.594, -2.704, -10.788], [-3.196, -5.577, -10.793], [0.0, -5.555, -10.734], [1.617, -8.323, -10.718], [-1.594, -8.236, -10.642], [-3.16, -3.736, -10.118], [-0.033, -3.714, -10.078], [-0.022, -9.176, -10.07], [-4.78, -0.844, -10.069], [-3.148, -9.188, -10.032], [1.597, -6.522, -10.036], [-1.595, -0.883, -9.984], [-1.565, -6.409, -9.92], [-3.189, -3.684, -8.161], [0.003, -3.676, -8.137], [-4.78, -0.915, -8.141], [0.002, -9.208, -8.106], [1.598, -6.45, -8.092], [-3.18, -9.214, -8.086], [-1.593, -0.917, -8.076], [-1.592, -6.425, -8.023], [-4.776, -2.758, -7.493], [-1.598, -2.771, -7.472], [1.596, -8.295, -7.455], [-0.003, -11.034, -7.453], [-1.587, -8.292, -7.444], [-3.203, -5.51, -7.445], [-3.18, -11.043, -7.446], [0.021, -5.51, -7.442], [-1.592, -8.284, -5.5], [-3.192, -5.515, -5.504], [-4.78, -2.759, -5.538], [1.596, -8.286, -5.506], [0.007, -5.515, -5.502], [-1.595, -2.766, -5.525], [-0.002, -11.047, -5.511], [0.004, -0.005, -5.507], [-3.186, -9.204, -4.865], [1.596, -6.445, -4.864], [0.004, -3.676, -4.87], [0.002, -9.204, -4.864], [-1.592, -6.439, -4.87], [-3.19, -3.677, -4.868], [-4.78, -0.924, -4.867], [-1.594, -0.924, -4.871], [-3.188, -9.204, -2.917], [1.594, -6.443, -2.917], [0.0, -3.682, -2.917], [0.0, -9.204, -2.917], [-1.594, -6.443, -2.917], [-3.188, -3.682, -2.917], [-4.783, -0.92, -2.917], [-1.594, -0.92, -2.917], [-1.594, -8.284, -2.277], [-3.188, -5.522, -2.277], [-4.783, -2.761, -2.277], [1.594, -8.284, -2.277], [0.0, -5.522, -2.277], [-1.594, -2.761, -2.277], [0.0, -11.045, -2.277], [0.0, 0.0, -2.277], [-1.594, -8.284, -0.32], [-3.188, -5.522, -0.32], [-4.783, -2.761, -0.32], [1.594, -8.284, -0.32], [0.0, -5.522, -0.32], [-1.594, -2.761, -0.32], [0.0, -11.045, -0.32], [0.0, 0.0, -0.32], [-3.188, -9.204, 0.32], [1.594, -6.443, 0.32], [0.0, -3.682, 0.32], [0.0, -9.204, 0.32], [-1.594, -6.443, 0.32], [-3.188, -3.682, 0.32], [-4.783, -0.92, 0.32], [-1.594, -0.92, 0.32], [-3.188, -9.204, 2.277], [1.594, -6.443, 2.277], [0.0, -3.682, 2.277], [0.0, -9.204, 2.277], [-1.594, -6.443, 2.277], [-3.188, -3.682, 2.277], [-4.783, -0.92, 2.277], [-1.594, -0.92, 2.277], [-1.594, -8.284, 2.917], [-3.188, -5.522, 2.917], [-4.783, -2.761, 2.917], [1.594, -8.284, 2.917], [0.0, -5.522, 2.917], [-1.594, -2.761, 2.917], [0.0, -11.045, 2.917], [0.0, 0.0, 2.917], [-1.545, -8.352, 4.795], [-3.183, -5.479, 4.941], [-4.76, -2.825, 4.833], [1.65, -8.247, 4.973], [-0.04, -5.541, 4.991], [-1.611, -2.697, 4.962], [-0.042, -11.0, 4.931], [-0.056, -0.062, 4.8], [-3.109, -9.284, 5.521], [1.63, -6.408, 5.629], [-0.018, -3.659, 5.226], [0.037, -9.149, 5.621], [-1.681, -6.57, 5.538], [-3.17, -3.644, 5.623], [-4.844, -0.93, 5.524], [-1.647, -0.809, 5.615], [0.006, -5.058, 8.037], [-4.848, -2.013, 7.682], [-1.759, -7.692, 7.747], [-3.23, -3.246, 7.597], [3.257, -10.385, 7.773], [1.585, -6.047, 7.663], [-1.643, -0.461, 7.634], [-0.046, -8.786, 7.681], [0.046, -3.189, 8.268], [-1.574, -5.893, 8.55], [-3.221, -8.646, 8.648], [-4.897, -0.359, 8.696], [-3.331, -4.957, 8.494], [-1.723, -2.233, 8.392], [1.413, -7.794, 8.564], [0.031, -10.522, 8.551], [0.069, -3.154, 10.302], [-1.598, -5.866, 10.492], [-3.151, -8.664, 10.538], [-4.9, -0.415, 10.595], [-3.343, -4.918, 10.464], [-1.661, -2.19, 10.395], [1.431, -7.72, 10.629], [-3.127, 0.538, 10.673], [-1.706, -7.636, 11.21], [-4.881, -2.221, 11.214], [-0.074, -4.891, 11.163], [-3.129, -10.405, 11.448], [1.597, -5.905, 11.347], [-0.087, -8.693, 11.419], [-3.138, -3.155, 11.357], [-1.563, -0.476, 11.352], [0.516, -3.312, 13.064], [2.258, -9.07, 13.294], [-1.28, -6.804, 13.272], [-4.13, 0.111, 13.47], [-0.027, -8.823, 13.453], [-4.339, -5.91, 14.026], [-2.734, -3.468, 14.001], [-1.317, -1.011, 14.208], [-0.497, -4.946, 15.202], [0.178, -8.315, 15.813], [-3.013, -7.602, 15.975], [-4.601, -2.174, 15.76], [-6.218, 0.477, 16.996], [-4.394, -5.02, 16.982], [-1.408, -5.87, 17.519], [-3.003, -0.17, 16.972], [-1.458, -2.739, 16.704], [0.563, -6.931, 19.089], [-1.233, -1.317, 19.296], [-4.375, -1.948, 19.21], [-2.696, -7.594, 19.506], [0.518, -9.814, 19.947], [-0.959, -4.312, 20.16], [-4.082, -4.958, 20.118], [-5.815, 0.549, 20.288], [-2.386, -6.006, 22.457], [-3.973, -0.43, 22.242], [-0.794, -1.22, 22.467], [0.812, -6.781, 22.251]]}, "structure_relaxed_in_r2scan": {"lattice_angstrom": [[-6.377, 0.0, 0.0], [3.188, -11.045, 0.0], [-2.369, -1.105, 38.595]], "species": ["Ca", "Ca", "Ag", "Ag", "Ag", "Ag", "Ca", "Ca", "Ca", "Ca", "Ca", "N", "N", "N", "N", "N", "N", "N", "N", "Ga", "Ga", "Ga", "Ga", "Ga", "Ga", "Ga", "Ga", "N", "N", "N", "N", "N", "N", "N", "N", "Ga", "Ga", "Ga", "Ga", "Ga", "Ga", "Ga", "Ga", "N", "N", "N", "N", "N", "N", "N", "N", "Ga", "Ga", "Ga", "Ga", "Ga", "Ga", "Ga", "Ga", "N", "N", "N", "N", "N", "N", "N", "N", "Ga", "Ga", "Ga", "Ga", "Ga", "Ga", "Ga", "Ga", "N", "N", "N", "N", "N", "N", "N", "N", "Ga", "Ga", "Ga", "Ga", "Ga", "Ga", "Ga", "Ga", "N", "N", "N", "N", "N", "N", "N", "N", "Ga", "Ga", "Ga", "Ga", "Ga", "Ga", "Ga", "Ga", "N", "N", "N", "N", "N", "N", "N", "N", "Ga", "Ga", "Ga", "Ga", "Ga", "Ga", "Ga", "Ga", "Ga", "Ga", "Ga", "N", "Ga", "N", "N", "N", "N", "N", "N", "N", "Ga", "Ga", "Ga", "Ga", "Ga", "Ga", "Ga", "Ga", "N", "N", "N", "N", "N", "N", "N", "N", "Ga", "Ga", "Ga", "Ga", "Ca", "Ca", "Ca", "Ca", "N", "Ag", "Ga", "Ag", "Ag", "Ca", "Ag", "Ag", "Ca", "Ca", "Ag", "Ag", "Ca", "Ag", "Ag", "Ca", "Ca", "Ca", "Ca", "Ag", "Ag", "Ag", "Ag", "Ca", "Ca"], "cartesian_positions_angstrom": [[-1.518, -2.143, -15.901], [0.055, -7.874, -15.557], [-4.514, -3.01, -15.039], [-3.16, -8.522, -15.073], [-1.833, -4.23, -13.921], [-1.412, -9.973, -13.449], [-2.006, -6.978, -12.548], [1.632, -9.731, -12.506], [-4.94, -5.01, -12.539], [-3.201, -1.801, -12.401], [0.009, -1.804, -12.407], [-4.793, -2.769, -10.884], [3.154, -11.043, -10.793], [0.033, -11.04, -10.78], [-1.596, -2.699, -10.78], [-3.202, -5.576, -10.791], [0.0, -5.55, -10.739], [1.608, -8.32, -10.71], [-1.598, -8.232, -10.651], [-3.164, -3.736, -10.13], [-0.037, -3.715, -10.091], [-0.032, -9.177, -10.081], [-4.784, -0.84, -10.076], [-3.152, -9.188, -10.051], [1.591, -6.516, -10.046], [-1.597, -0.88, -9.988], [-1.573, -6.408, -9.946], [-3.192, -3.685, -8.156], [-0.001, -3.677, -8.133], [-4.783, -0.917, -8.132], [-0.004, -9.209, -8.099], [1.594, -6.451, -8.086], [-3.183, -9.215, -8.084], [-1.594, -0.918, -8.063], [-1.596, -6.425, -8.032], [-4.78, -2.761, -7.498], [-1.6, -2.771, -7.477], [1.593, -8.297, -7.464], [-0.006, -11.035, -7.457], [-1.592, -8.291, -7.454], [-3.205, -5.513, -7.454], [-3.183, -11.042, -7.448], [0.016, -5.513, -7.451], [-1.594, -8.281, -5.499], [-3.193, -5.514, -5.503], [-4.782, -2.758, -5.534], [1.594, -8.285, -5.505], [0.004, -5.514, -5.501], [-1.597, -2.765, -5.52], [-0.004, -11.045, -5.506], [0.003, -0.003, -5.501], [-3.188, -9.202, -4.868], [1.594, -6.444, -4.868], [0.002, -3.676, -4.873], [-0.0, -9.202, -4.868], [-1.595, -6.438, -4.873], [-3.192, -3.677, -4.871], [-4.782, -0.923, -4.869], [-1.596, -0.923, -4.874], [-3.188, -9.204, -2.917], [1.594, -6.443, -2.917], [0.0, -3.682, -2.917], [0.0, -9.204, -2.917], [-1.594, -6.443, -2.917], [-3.188, -3.682, -2.917], [-4.783, -0.92, -2.917], [-1.594, -0.92, -2.917], [-1.594, -8.284, -2.277], [-3.188, -5.522, -2.277], [-4.783, -2.761, -2.277], [1.594, -8.284, -2.277], [0.0, -5.522, -2.277], [-1.594, -2.761, -2.277], [0.0, -11.045, -2.277], [0.0, 0.0, -2.277], [-1.594, -8.284, -0.32], [-3.188, -5.522, -0.32], [-4.783, -2.761, -0.32], [1.594, -8.284, -0.32], [0.0, -5.522, -0.32], [-1.594, -2.761, -0.32], [0.0, -11.045, -0.32], [0.0, 0.0, -0.32], [-3.188, -9.204, 0.32], [1.594, -6.443, 0.32], [0.0, -3.682, 0.32], [0.0, -9.204, 0.32], [-1.594, -6.443, 0.32], [-3.188, -3.682, 0.32], [-4.783, -0.92, 0.32], [-1.594, -0.92, 0.32], [-3.188, -9.204, 2.277], [1.594, -6.443, 2.277], [0.0, -3.682, 2.277], [0.0, -9.204, 2.277], [-1.594, -6.443, 2.277], [-3.188, -3.682, 2.277], [-4.783, -0.92, 2.277], [-1.594, -0.92, 2.277], [-1.594, -8.284, 2.917], [-3.188, -5.522, 2.917], [-4.783, -2.761, 2.917], [1.594, -8.284, 2.917], [0.0, -5.522, 2.917], [-1.594, -2.761, 2.917], [0.0, -11.045, 2.917], [0.0, 0.0, 2.917], [-1.561, -8.355, 4.789], [-3.184, -5.475, 4.917], [-4.753, -2.838, 4.812], [1.641, -8.243, 4.949], [-0.032, -5.542, 4.968], [-1.608, -2.698, 4.954], [-0.037, -10.997, 4.919], [-0.043, -0.079, 4.785], [-3.112, -9.302, 5.535], [1.636, -6.4, 5.625], [-0.013, -3.66, 5.218], [0.026, -9.129, 5.609], [-1.687, -6.574, 5.571], [-3.171, -3.643, 5.62], [-4.837, -0.947, 5.527], [-1.636, -0.794, 5.613], [0.022, -5.045, 8.073], [-4.849, -1.99, 7.68], [-1.728, -7.616, 7.769], [-3.215, -3.247, 7.602], [3.256, -10.312, 7.751], [1.601, -6.023, 7.674], [-1.657, -0.439, 7.64], [-0.026, -8.755, 7.688], [0.049, -3.173, 8.287], [-1.538, -5.866, 8.658], [-3.186, -8.588, 8.674], [-4.912, -0.314, 8.69], [-3.302, -4.948, 8.519], [-1.723, -2.221, 8.372], [1.434, -7.773, 8.574], [0.011, -10.504, 8.509], [0.058, -3.131, 10.33], [-1.605, -5.823, 10.578], [-3.147, -8.596, 10.554], [-4.924, -0.371, 10.585], [-3.358, -4.874, 10.502], [-1.672, -2.156, 10.376], [1.424, -7.674, 10.661], [-3.164, 0.577, 10.737], [-1.725, -7.6, 11.32], [-4.898, -2.172, 11.213], [-0.082, -4.836, 11.261], [-3.17, -10.372, 11.43], [1.59, -5.86, 11.388], [-0.079, -8.644, 11.476], [-3.157, -3.097, 11.35], [-1.551, -0.397, 11.165], [0.601, -3.27, 13.109], [2.33, -8.978, 13.285], [-1.193, -6.736, 13.338], [-4.006, 0.098, 13.461], [0.033, -8.798, 13.486], [-4.316, -5.868, 14.072], [-2.647, -3.181, 13.949], [-1.056, -0.908, 14.411], [-0.427, -4.865, 15.27], [0.238, -8.316, 15.806], [-2.977, -7.515, 15.983], [-4.629, -2.088, 15.845], [-6.149, 0.58, 17.038], [-4.363, -4.979, 17.084], [-1.342, -5.891, 17.53], [-2.95, -0.138, 16.982], [-1.439, -2.696, 16.76], [0.586, -6.847, 19.172], [-1.27, -1.269, 19.343], [-4.399, -1.919, 19.261], [-2.677, -7.519, 19.608], [0.501, -9.735, 19.864], [-0.959, -4.275, 20.228], [-4.065, -4.917, 20.228], [-5.845, 0.618, 20.287], [-2.376, -5.975, 22.562], [-3.922, -0.357, 22.093], [-0.764, -1.18, 22.467], [0.832, -6.777, 22.356]]}}], "notes_on_the_results": {"notes": ["the search could add or remove atoms at the chemical potentials given, as if from a reservoir, and the interface energy includes what that gained; had the two crystals been their only source, with pure elements left over, the same cells would give 1.21 J/m², or less if those elements reacted in turn"]}, "run_times": ["structure search with the learned potential PET-MAD, 2 runs (179 to 184 atoms): 850 to 1,197 s each on 16 vCPUs (AMD EPYC).", "r²SCAN relaxation in our DFT code, 2 runs (179 to 184 atoms): 294 to 414 s each on 16 vCPUs (AMD EPYC).", "r²SCAN single point in our DFT code (179 atoms): 2,004 s on 16 vCPUs (AMD EPYC).", "r²SCAN single point in our DFT code (184 atoms): 147 s on 16 vCPUs (AMD EPYC)."]}